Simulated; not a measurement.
{"formula": "Mg2Pt3O8", "space_group": "C2/m", "property": "point defect", "of": {"defect": "Al on Mg's site"}, "method": {"name": "DD-RSH-CAM supercell at one k-point, with the atoms held where r²SCAN left them after a search in PBEsol, and corrected for its size", "program": "VASP 6.6.1, with our DFT code for the band gap and the permittivities, and pydefect 0.10.1 for the correction", "known_error": "Seventeen donors' levels were 0.19 eV from measured ones on average, but the six deeper than 0.1 eV were 0.4 off and the worst 1.7."}, "notes": ["Charges from +1 to −1 were calculated, in a supercell of 78 atoms whose images lie 9.6 Å apart. There, at one mean-value k-point, away from Γ, VASP relaxed eleven defect structures with PBEsol, and then, with r²SCAN, the best at each charge that the defect held. A relaxation stops, often at its first step in the second functional, once it is predicted to gain under 4 meV more in the first or 8 meV in the second, and that gain is counted. One that runs out of steps may have up to 50 meV left. The size correction (after Kumagai and Oba) uses a static permittivity of 7.3 to 10.3 by axis.", "Only the nearest neighbours are listed, so longer bonds may be left out.", "The remaining notes are on the crystal's structure and ground state.", "In our tests on compounds of Rh, Ir, Pd, Pt or Au with oxygen or a halogen, the gap in r²SCAN was typically 30 to 50% narrower than HSE06's, which may itself be too wide."], "caution": "Some of these results are doubtful; see the notes after them.", "values": {"host_band_gap_eV": 4.13, "stable_charges": [1, 0, -1], "transition_levels": [{"charges": "+1/0", "above_valence_band_eV": 2.49, "below_conduction_band_eV": 1.64}, {"charges": "0/-1", "above_valence_band_eV": 3.1, "below_conduction_band_eV": 1.03}]}, "structure": {"cell": {"a": 9.634, "b": 6.03, "c": 5.297, "beta": 100.75}, "sites": [["Mg", "4i", 0.2976, 0, 0.9202], ["Pt", "2a", 0, 0, 0], ["Pt", "4h", 0, 0.2516, 0.5], ["O", "4i", 0.1046, 0, 0.3645], ["O", "4i", 0.3961, 0, 0.6274], ["O", "8j", 0.1224, 0.2276, 0.8574]], "relaxed_in": "r²SCAN", "starting_structure": "a calculated one from the Alexandria database"}, "ground_state": {"method": "r²SCAN", "program": "our DFT code", "energy_above_hull_meV_per_atom": 35, "magnetic_order": "none"}, "notes_on_the_results": {"notes": ["VASP then ran DD-RSH-CAM on three of the defect's structures and on the perfect cell, with the atoms held. Those are the states that were stable in r²SCAN or might become so, and the hybrid hasn't tested any other charge. The valence-band top is the perfect cell's highest level, moved by r²SCAN's step from its k-point to the true top, and the gap of 4.1 eV is DD-RSH-CAM's by our DFT code. These values leave out spin–orbit coupling, which widens the ground state's gap by 0.04 eV. DD-RSH-CAM's share of exact exchange falls from 100% at short range to 18% at long range, which is the inverse of the crystal's electronic permittivity, and is half way between at 0.3 Å. Where a band edge is made of d levels whose shell isn't full, DD-RSH-CAM's gap can be far too wide: by 1 to 3 eV in the monoxides from MnO to NiO (Liu et al., 2020, J. Phys.: Condens. Matter 32, 015502). In our tests it is 0.7 eV too wide in TiO₂, whose shell is empty, and in LiCoO₂, whose cobalt has no moment, it is 6.5 eV where HSE06 gives 4.2.", "As the Fermi level rises through the gap, the defect's charge goes from +1 to 0, then −1. (+1/0) lies 2.49 eV above the valence-band top and 1.64 eV below the conduction-band bottom. (0/−1) lies 3.10 eV above the valence-band top and 1.03 eV below the conduction-band bottom.", "Counting from the valence-band top, the study from r²SCAN's energies, in HSE06's gap of 3.0 eV, has (+1/0) at 1.90 eV; (0/−1) at 2.34 eV. That puts (+1/0) 1.14 eV and (0/−1) 0.70 eV below HSE06's conduction-band bottom.", "At a charge of +1, it has 5 O at 1.80 to 2.00 Å, where Mg had 5 O at 1.96 to 2.15 Å. At a charge of 0, with one unpaired electron and 82% of the atoms' spin on one Pt and one O, it has 5 O at 1.82 to 2.07 Å, where Mg had 5 O at 1.96 to 2.15 Å. At a charge of −1, it has 5 O at 1.78 to 2.10 Å, where Mg had 5 O at 1.96 to 2.15 Å.", "In the study in r²SCAN, the last electron at a charge of −1 is bound hardly more deeply, if at all, than one that traps itself in the perfect crystal, which gains 0.55 eV with its self-interaction avoided. So it may belong or pass to the host, and that charge may not be stable.", "The remaining notes are on the crystal's structure and ground state.", "Another structure of this formula, one built by analogy with a form of Ca₂Pt₃O₈, in space group R-3m, lies 8 meV per atom below the crystal."]}, "run_times": {"this_property": ["Our DFT code, r²SCAN DFPT permittivity and Born charges with their ground state (13 atoms, 5×5×5 k-mesh, further k-points of its own for the field's response): 16 s on 16 vCPUs (AMD EPYC).", "Our DFT code, RPA@r²SCAN dielectric matrix at one q-point with its ground state (13 atoms, 4 k-points, 631 empty bands, 150 eV screening cutoff): 9 s on 16 vCPUs (Intel Xeon).", "Our DFT code, DD-RSH-CAM single point (13 atoms, 75 k-points): 56 s on 16 vCPUs (Intel Xeon).", "Our DFT code, DD-RSH-CAM's screened stand-in single point with band energies (13 atoms, 75 k-points, bands at 6 k-points): 2.2 min on 16 vCPUs (Intel Xeon).", "Our DFT code, r²SCAN single point (13 atoms, 72 k-points): 11 s on 4 vCPUs (Intel Xeon).", "Our DFT code, HSE06 single point with band energies (13 atoms, 75 k-points, bands at 6 k-points): 98 s on 16 vCPUs (Intel Xeon).", "Our DFT code, r²SCAN single point with band energies (13 atoms, 135 k-points, bands at 4 k-points): 14 s on 4 vCPUs (Intel Xeon).", "Our DFT code, r²SCAN DFPT Γ-point phonons, permittivity and Born charges with their ground state (13 atoms, 5×5×5 k-mesh, further k-points of its own for the field's response): 51 s on 16 vCPUs (AMD EPYC).", "pydefect, finite-size charge corrections, 12 runs: 2 to 4 s each on 4 vCPUs, summing to 26 s.", "Its runs, timed or not, include those on the perfect crystal, and the semilocal search for the defect's structures."]}}